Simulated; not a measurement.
{"formula": "CoB4O7", "space_group": "Cmcm", "property": "altermagnetism and spin splitting", "method": {"name": "r²SCAN+U (U = 2.3 eV on Co)", "program": "dft", "known_error": "Its classing of a given order agreed with a second analysis for all 137 antiferromagnets in our tests, so it is as sure as the calculated order and structure."}, "notes": ["These values belong to the calculated collinear order, which may well not be the real one, and another order would have others.", "In the calculated order, spins are opposed in half of the Co–Co pairs at 4.06 Å and in half at 4.22 Å. The real crystal's pattern can be another.", "The remaining notes are on the crystal's structure and ground state.", "A real form can lie above another if it is made at high pressure or temperature. DFT can also misrank two forms, as r²SCAN puts rutile above anatase, and hcp Co above bcc.", "In our tests on oxides, the gap in r²SCAN with a U missed measured ones by 0.5 eV on average, and was about as often too wide as too narrow.", "r²SCAN+U can choose the wrong magnetic order, or give one to a crystal that really has none."], "structure": {"cell": {"a": 10.859, "b": 6.474, "c": 5.174}, "sites": [["Co", "4c", 0, 0.2421, 0.25], ["B", "8e", 0.2966, 0, 0], ["B", "8g", 0.1172, 0.808, 0.25], ["O", "4c", 0, 0.9208, 0.25], ["O", "8g", 0.22, 0.9756, 0.25], ["O", "16h", 0.1287, 0.3172, 0.5225]], "relaxed_in": "r²SCAN+U (U = 2.3 eV on Co)", "starting_structure": "a calculated one from the Materials Project"}, "values": {"is_altermagnet": false, "largest_spin_moment_within_a_sphere_μB": 2.61}, "ground_state": {"method": "r²SCAN+U", "program": "dft", "energy_above_hull_meV_per_atom": 24, "magnetic_order": "antiferromagnetic"}, "notes_on_the_results": {"notes": ["It isn't an altermagnet, since a translation takes one spin's atoms to the other's, which makes the two spins' bands the same at every k-point. None of the orders that were searched is one.", "The remaining notes are on the crystal's structure and ground state.", "The crystal lies 24 meV per atom above another structure of this formula, one from the Materials Project in space group Pbca."]}}